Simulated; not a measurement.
{"formula": "Cu3SeI", "space_group": "P1", "property": "spin–orbit splittings at the band edges", "method": {"name": "r²SCAN with spin–orbit coupling", "program": "dft", "known_error": "In our tests on 11 semiconductors with no atom heavier than tellurium, r²SCAN's split-off energies were typically 5% under the measured ones (in Carrier and Wei, arXiv:cond-mat/0403409), while its gaps are usually too narrow, and its spin splittings have had only one test against measurement (Sakano et al., arXiv:1205.3005)."}, "notes": ["The bands, and so the gap, were made self-consistent with spin–orbit coupling, with no atom moved.", "Coordinates of k are in the reciprocal axes of the conventional cell.", "The remaining notes are on the crystal's structure and ground state.", "r²SCAN binds monovalent Cu in halides too weakly against divalent Cu and the metal, by 0.3 to 0.5 eV for each Cu atom in our tests against measurement. So it makes the real CuCl, CuBr and CuI unstable, and halides with less Cu too stable.", "r²SCAN+rVV10 puts Cu's and Ag's filled d levels too high, so such a compound's gap is typically 0.6 to 1.1 eV too narrow, and can close."], "caution": "Some of these results are doubtful; see the notes after them.", "values": {"r²SCAN_gap_without_the_coupling_eV": 0.6, "r²SCAN_gap_with_the_coupling_eV": 0.6, "valence_top_at": "near k = (0.01, 0.01, −0.01)", "conduction_bottom_at": "near k = (0.01, 0.01, −0.01)", "valence_spin_splitting_meV": 10, "valence_spin_splitting_coefficient_α_eV_Å": 0.46, "conduction_spin_splitting_meV": 12, "conduction_spin_splitting_coefficient_α_eV_Å": 0.53}, "structure": {"cell": {"a": 3.937, "b": 4.201, "c": 6.998, "alpha": 87.69, "beta": 88.51, "gamma": 62.25}, "sites": [["Cu", "1a", 0, 0, 0], ["Cu", "1a", 0.3026, 0.3734, 0.1124], ["Cu", "1a", 0.6917, 0.6291, 0.8557], ["Se", "1a", 0.6072, 0.748, 0.1908], ["I", "1a", 0.9034, 0.0806, 0.6376]], "relaxed_in": "r²SCAN+rVV10", "starting_structure": "a calculated one from the Alexandria database"}, "ground_state": {"method": "r²SCAN+rVV10", "program": "dft", "energy_above_hull_meV_per_atom": 48, "magnetic_order": "none"}, "notes_on_the_results": {"notes": ["r²SCAN's gap with the coupling, 0.60 eV, is well under HSE06's with spin–orbit coupling, 1.27, which can make the spin splittings many times too large.", "Without the coupling, neither edge is a threefold level that lies clear of the other bands, so no split-off energy is given.", "Spins at the valence edge: the band's two branches lie 10 meV apart. The edge lies 0.016 Å⁻¹ from Γ, where time reversal makes them meet, and 1.7 meV higher than the band there. Near Γ they part by 2αk, with a linear coefficient α of 0.46 eV Å roughly along [1 0 0] and next to nothing across it. The edge's offset is partly in a direction with less splitting, and parts the levels only as 0.012 Å⁻¹ would at the largest α. The spins keep mostly to one axis, roughly along [1 −2 0]. Their component along it makes up 99% of their squared length, with each direction of k weighted by its splitting squared. Rashba's pattern makes up 44% of the spins' squared length, with the same weights.", "Spins at the conduction edge: the band's two branches lie 12 meV apart. The edge lies 0.012 Å⁻¹ from Γ, where time reversal makes them meet, and 2.4 meV lower than the band there. Near Γ they part by 2αk, with a linear coefficient α of 0.53 eV Å along [1 0 0], 0.27 roughly along [1 −2 −1], and next to nothing at right angles to both. The spins circle round the point at right angles to k, in Rashba's pattern. Their component along any one axis makes up at most 79% of their squared length, with each direction of k weighted by its splitting squared. Rashba's pattern makes up 90% of the spins' squared length, with the same weights."]}, "run_times": {"this_property": ["r²SCAN single point, 2 runs (5 atoms): 20 s (108 k-points) and 53 s (432 k-points) on 4 vCPUs (Intel Xeon).", "r²SCAN single point with band energies (5 atoms, 224 k-points, bands at 621 k-points): 17 s on 16 vCPUs (Intel Xeon).", "r²SCAN single point with band energies (5 atoms, 224 k-points, bands at 23 k-points): 21 s on 4 vCPUs (Intel Xeon).", "r²SCAN+SOC single point with band energies (5 atoms, 168 k-points, with a search for the band edges over many further k-points): 36 s on 16 vCPUs (Intel Xeon).", "Together these used 20 vCPU-minutes."]}}